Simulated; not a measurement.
{"material": "amorphous SiO₂/largely crystalline HfO₂ with an oxide layer of Lu", "family": "dipole layers between amorphous silica and largely crystalline hafnia", "design": {"dopant": "Lu", "codopant": null, "share": 50}, "added_cations_1e14_per_cm2": {"Lu": 7.26}, "method": "Learned potentials made this structure. NEP89 quenched the two films, and PET-MAD relaxed them, and then, with every mass set to 25 u, melted the middle of the stack at 5000 K, held it at 3200 K for 4.5 ps, cooled it to 1400 K in 9 ps and then to 100 K, and relaxed it. r²SCAN at 500 eV (PAW, Γ point, dipole correction) then relaxed it for up to 12 steps, towards 0.12 eV/Å. Atoms tagged 0 stayed where the potentials put them, and those tagged 2 moved as one body. The undoped stacks' and crystalline oxides' values were calculated beforehand in the DFT code, with the same PAW files. A threshold shift is the vacuum step of a blank, which is the same stack with a layer of HfO₂, less this stack's.", "check_against_measurements": "This method missed its check: for six elements, differences between mean shifts were 0.32 V off, where 0.25 was allowed and predicting no change gives 0.44. That supports a large change's direction, and not its size. The other quantities are unchecked. No measured shift was compared for Lu.", "limits": "There is no silicon channel, gate metal or fixed charge, and the layer was put at the interface by hand. The potentials have no explicit long-range electrostatics. PET-MAD's energies favour large dipoles more than r²SCAN's do, so it probably exaggerates differences between layers. The slab's free faces can set its gap. The melt's height is fixed by an assumed volume for each oxide, which the added thickness mostly repeats.", "note": "This is one small glass. Its step scatters from glass to glass by 0.6 to 1.2 V, depending on the layer, so only the mean of many is a prediction. A state's shares are as the DFT code divides it among the atoms, and another division would give other shares.", "zero_of_the_shifts": "The blank only adds HfO₂ to HfO₂, which should shift nothing, yet its vacuum step lies 0.26 ± 0.05 V from that of the stack with no layer, for an unknown cause. So the zero of these shifts is unsure by about that much, and those from the blank were mostly more negative than the measured ones. This layer's mean shift is negative from the blank and positive from the stack with no layer, so the calculation doesn't show which way it moves a threshold.", "threshold_shift_of_all_cells_V": {"mean": -0.252, "standard_error": 0.076, "cells": 128, "mean_from_the_stack_with_no_layer": 0.013}, "r2SCAN": {"vacuum_step_hafnia_less_silica_eV": -1.693, "slab_gap_eV": 4.217, "highest_filled_state_shares": {"O": 0.94, "Si": 0.02, "Hf": 0.0, "Lu": 0.03}, "lowest_empty_state_shares": {"O": 0.4, "Si": 0.0, "Hf": 0.59, "Lu": 0.0}, "threshold_shift_V": 0.897, "largest_force_left_eV_per_angstrom": 0.816, "dopants": {"Lu": {"effective_coordination_number": 4.79, "oxygen_bond_angstrom": 2.171, "share_of_its_oxygens_on_Si": 0.59, "share_of_its_oxygens_on_Hf": 0.53}}, "Si_O_Si_bridges": 38, "oxygens_on_one_Si": 20, "O_O_bonds": 0}, "structure_from_the_learned_potentials": {"cell_angstrom": [10.5, 10.5, 29.0], "elements": "O Si O O Si O O O Si O O O Si Si O O Si O O Si Si Si O O O O O O O Si Si O O Si O Si Si O Si O O O O O O O Si O O Si O Si O Si O Si O O O Si O O O Si O O Si Si O O O O O O Hf O O Hf O Hf O Hf O O Hf O O O O O O Hf O O Hf Hf O O Hf O Hf O O O O O O Hf Hf Hf O Hf O Hf Hf O Hf O O O O Hf O O O Hf Hf O O Hf O O O Hf O O Hf O O O Hf O O O O O O O O O Lu Lu O Lu O Lu Lu Lu Lu O O O Lu O", "tags": "11101001111001111000000001101101110011010000100011111010011010010000101122212222121121212211212111112211211111222112112211221221122212111222122111111111111111111111", "positions_angstrom": [[1.934, 5.176, 17.964], [9.041, 5.065, 16.259], [5.965, 6.167, 9.218], [5.727, 4.44, 7.388], [2.571, 8.043, 10.878], [9.86, 3.636, 5.988], [4.069, 10.345, 7.727], [7.617, 7.532, 10.429], [8.43, 9.57, 12.382], [6.738, 3.778, 9.718], [6.002, 7.439, 12.625], [3.89, 1.062, 5.384], [5.192, 7.603, 6.172], [7.158, 2.134, 9.782], [1.189, 4.458, 9.857], [3.343, 5.602, 9.066], [1.7, 5.808, 9.225], [2.062, 2.992, 5.737], [9.553, 6.292, 6.146], [6.739, 4.906, 8.546], [4.602, 10.347, 6.182], [10.162, 10.208, 6.614], [0.714, 2.523, 7.925], [4.682, 3.587, 5.3], [3.867, 2.398, 7.643], [7.526, 5.759, 16.219], [4.565, 10.238, 16.251], [0.279, 1.008, 5.817], [8.69, 2.005, 9.158], [8.419, 8.596, 9.499], [3.622, 2.554, 6.023], [1.481, 7.055, 10.235], [9.384, 0.139, 13.155], [7.445, 6.96, 11.964], [6.201, 0.14, 6.349], [4.479, 6.776, 9.016], [2.853, 8.579, 13.621], [0.543, 1.612, 10.356], [4.22, 1.172, 8.669], [3.362, 1.359, 9.963], [7.399, 4.626, 5.412], [4.439, 8.884, 5.474], [8.222, 4.952, 7.859], [5.248, 6.187, 5.378], [5.882, 1.384, 9.048], [1.017, 6.368, 7.854], [5.783, 4.693, 5.796], [9.318, 7.638, 8.482], [1.998, 9.509, 10.906], [2.848, 2.878, 13.557], [6.865, 9.912, 12.813], [5.852, 8.801, 13.468], [8.541, 7.956, 12.751], [8.778, 4.847, 6.313], [7.082, 2.003, 11.395], [7.301, 9.563, 6.852], [8.658, 9.953, 6.073], [7.329, 1.179, 15.781], [2.324, 4.167, 14.352], [10.303, 7.266, 7.238], [5.01, 2.686, 16.92], [10.142, 0.188, 8.168], [4.367, 7.405, 7.543], [5.696, 9.005, 16.514], [7.586, 9.566, 8.455], [0.325, 8.695, 6.584], [10.347, 1.604, 8.936], [0.586, 2.57, 6.309], [6.83, 9.484, 17.538], [6.732, 8.081, 6.45], [8.942, 9.622, 10.761], [4.036, 7.859, 10.139], [9.043, 9.383, 21.685], [5.544, 6.66, 21.884], [2.045, 8.134, 23.27], [0.428, 0.013, 19.998], [3.786, 1.738, 23.694], [0.29, 0.298, 22.164], [5.537, 4.13, 21.688], [0.29, 5.546, 22.171], [5.616, 5.191, 18.14], [5.546, 8.133, 23.275], [3.722, 5.322, 19.966], [3.883, 3.327, 12.326], [7.292, 0.296, 22.171], [7.445, 10.442, 20.072], [7.29, 1.736, 23.699], [5.515, 0.689, 18.648], [0.294, 9.429, 23.637], [2.042, 6.659, 21.882], [9.024, 4.992, 17.975], [9.045, 3.69, 19.56], [2.04, 1.41, 21.878], [3.924, 8.094, 19.571], [9.038, 2.882, 23.275], [2.065, 9.092, 19.548], [3.61, 0.056, 20.051], [6.218, 8.574, 15.043], [3.69, 1.29, 18.405], [9.024, 7.531, 18.131], [2.038, 2.882, 23.272], [7.297, 9.429, 23.648], [0.251, 5.24, 19.982], [9.223, 2.393, 17.914], [3.793, 6.99, 23.694], [4.323, 9.324, 13.461], [0.328, 7.975, 19.83], [5.588, 3.886, 19.675], [0.288, 6.516, 18.378], [3.7, 6.483, 18.236], [0.29, 1.735, 23.695], [3.792, 5.546, 22.169], [9.043, 6.66, 21.883], [0.333, 1.22, 18.258], [1.994, 3.866, 19.527], [9.04, 1.413, 21.882], [5.413, 1.625, 15.349], [1.983, 7.637, 17.944], [3.796, 9.432, 23.646], [0.295, 6.987, 23.698], [5.883, 3.283, 14.324], [9.035, 9.067, 19.567], [5.549, 9.38, 21.689], [5.542, 1.409, 21.885], [7.194, 2.754, 19.481], [9.045, 8.133, 23.272], [7.291, 5.545, 22.172], [7.364, 5.273, 20.009], [9.331, 10.296, 18.052], [3.791, 0.296, 22.168], [7.281, 4.178, 23.649], [2.048, 9.381, 21.685], [0.429, 0.988, 16.053], [5.538, 2.884, 23.274], [7.098, 7.938, 19.73], [0.305, 2.699, 19.836], [5.637, 9.361, 19.561], [9.032, 4.132, 21.691], [7.295, 6.986, 23.7], [2.038, 4.131, 21.688], [7.296, 6.508, 18.348], [0.283, 4.178, 23.645], [3.787, 4.181, 23.646], [2.583, 7.912, 15.056], [2.169, 10.387, 17.89], [2.031, 2.457, 18.004], [5.3, 7.681, 17.428], [9.13, 3.748, 15.37], [10.391, 6.008, 16.19], [1.81, 9.836, 13.663], [9.242, 1.677, 15.028], [6.139, 3.684, 12.157], [7.417, 5.382, 12.131], [7.535, 1.023, 18.037], [3.889, 5.752, 16.285], [2.244, 0.016, 15.631], [2.281, 2.931, 10.725], [1.974, 5.84, 15.491], [0.793, 0.26, 11.98], [1.645, 2.146, 12.697], [2.723, 7.507, 12.434], [3.421, 1.699, 14.616], [5.611, 4.698, 15.992], [3.87, 2.806, 19.715]]}, "structure_after_r2SCAN": {"cell_angstrom": [10.5, 10.5, 29.0], "elements": "O Si O O Si O O O Si O O O Si Si O O Si O O Si Si Si O O O O O O O Si Si O O Si O Si Si O Si O O O O O O O Si O O Si O Si O Si O Si O O O Si O O O Si O O Si Si O O O O O O Hf O O Hf O Hf O Hf O O Hf O O O O O O Hf O O Hf Hf O O Hf O Hf O O O O O O Hf Hf Hf O Hf O Hf Hf O Hf O O O O Hf O O O Hf Hf O O Hf O O O Hf O O Hf O O O Hf O O O O O O O O O Lu Lu O Lu O Lu Lu Lu Lu O O O Lu O", "tags": "11101001111001111000000001101101110011010000100011111010011010010000101122212222121121212211212111112211211111222112112211221221122212111222122111111111111111111111", "positions_angstrom": [[2.843, 5.281, 17.787], [9.914, 5.192, 16.098], [5.96, 6.144, 9.246], [5.727, 4.44, 7.388], [2.619, 7.999, 10.866], [9.86, 3.636, 5.988], [4.069, 10.345, 7.727], [7.655, 7.607, 10.384], [8.787, 9.549, 12.289], [6.76, 3.747, 9.68], [6.35, 7.318, 12.632], [3.89, 1.062, 5.384], [5.192, 7.603, 6.172], [7.177, 2.093, 9.752], [1.145, 4.454, 9.81], [3.338, 5.592, 9.064], [1.691, 5.803, 9.215], [2.062, 2.992, 5.737], [9.553, 6.292, 6.146], [6.739, 4.906, 8.546], [4.602, 10.347, 6.182], [10.162, 10.208, 6.614], [0.714, 2.523, 7.925], [4.682, 3.587, 5.3], [3.867, 2.398, 7.643], [8.405, 5.894, 16.086], [5.343, 10.489, 15.98], [0.279, 1.008, 5.817], [8.696, 1.995, 9.119], [8.48, 8.642, 9.464], [3.622, 2.554, 6.023], [1.519, 6.987, 10.299], [9.804, 0.087, 13.03], [7.776, 6.949, 11.873], [6.201, 0.14, 6.349], [4.479, 6.776, 9.016], [3.239, 8.675, 13.498], [0.59, 1.687, 10.348], [4.22, 1.172, 8.669], [3.349, 1.353, 9.966], [7.399, 4.626, 5.412], [4.439, 8.884, 5.474], [8.222, 4.952, 7.859], [5.248, 6.187, 5.378], [5.878, 1.371, 9.044], [1.017, 6.368, 7.854], [5.783, 4.693, 5.796], [9.318, 7.638, 8.482], [2.062, 9.461, 10.777], [3.315, 2.977, 13.462], [7.241, 9.862, 12.766], [6.204, 8.749, 13.358], [8.919, 7.926, 12.602], [8.778, 4.847, 6.313], [7.158, 2.0, 11.363], [7.301, 9.563, 6.852], [8.658, 9.953, 6.073], [8.085, 1.505, 15.548], [2.943, 4.258, 14.34], [10.303, 7.266, 7.238], [5.793, 2.83, 16.774], [10.142, 0.188, 8.168], [4.367, 7.405, 7.543], [6.41, 9.207, 16.315], [7.586, 9.566, 8.455], [0.325, 8.695, 6.584], [10.347, 1.604, 8.936], [0.586, 2.57, 6.309], [7.809, 9.586, 16.935], [6.732, 8.081, 6.45], [9.106, 9.652, 10.653], [4.086, 7.84, 10.152], [9.928, 9.427, 21.504], [6.429, 6.704, 21.704], [2.93, 8.178, 23.089], [1.293, 0.091, 19.83], [4.671, 1.783, 23.513], [1.176, 0.342, 21.983], [6.422, 4.175, 21.507], [1.176, 5.591, 21.99], [6.482, 5.414, 17.974], [6.431, 8.178, 23.094], [4.607, 5.357, 19.798], [4.167, 3.455, 12.128], [8.177, 0.34, 21.99], [8.279, 10.483, 19.862], [8.175, 1.78, 23.518], [6.363, 0.61, 18.356], [1.179, 9.474, 23.456], [2.927, 6.704, 21.701], [9.916, 5.046, 17.806], [9.884, 3.712, 19.372], [2.925, 1.454, 21.697], [4.693, 8.101, 19.622], [9.923, 2.927, 23.094], [2.91, 9.186, 19.389], [4.498, 0.134, 19.86], [6.524, 8.466, 14.914], [4.582, 1.373, 18.184], [9.934, 7.611, 18.0], [2.923, 2.926, 23.09], [8.182, 9.474, 23.466], [1.148, 5.295, 19.814], [10.048, 2.45, 17.723], [4.678, 7.034, 23.513], [4.71, 9.33, 13.202], [1.197, 8.05, 19.709], [6.437, 4.002, 19.468], [1.185, 6.606, 18.258], [4.568, 6.636, 18.131], [1.175, 1.779, 23.514], [4.677, 5.591, 21.988], [9.928, 6.705, 21.702], [1.188, 1.306, 18.071], [2.878, 3.934, 19.34], [9.926, 1.457, 21.701], [6.143, 1.828, 15.141], [2.844, 7.747, 17.825], [4.681, 9.476, 23.465], [1.18, 7.032, 23.518], [6.418, 3.527, 14.139], [9.899, 9.149, 19.396], [6.434, 9.425, 21.508], [6.427, 1.453, 21.704], [8.002, 2.828, 19.228], [9.93, 8.178, 23.091], [8.176, 5.59, 21.992], [8.274, 5.309, 19.844], [10.2, 10.359, 17.887], [4.676, 0.34, 21.987], [8.166, 4.222, 23.468], [2.933, 9.425, 21.504], [1.223, 1.132, 15.909], [6.423, 2.928, 23.093], [7.92, 8.014, 19.457], [1.167, 2.773, 19.632], [6.402, 9.367, 19.385], [9.917, 4.177, 21.51], [8.18, 7.03, 23.519], [2.923, 4.175, 21.507], [8.257, 6.524, 18.204], [1.168, 4.222, 23.464], [4.672, 4.225, 23.465], [3.164, 8.146, 15.009], [3.024, 10.49, 17.715], [2.905, 2.542, 17.834], [5.868, 8.209, 17.487], [9.984, 3.904, 15.179], [11.24, 6.145, 16.067], [2.272, 9.978, 13.55], [10.062, 1.839, 14.833], [6.394, 3.836, 11.984], [7.878, 5.371, 11.952], [8.372, 1.031, 17.77], [4.784, 6.061, 16.126], [3.016, 0.113, 15.453], [2.395, 3.054, 10.66], [2.809, 6.001, 15.415], [1.165, 0.352, 11.909], [1.97, 2.285, 12.754], [2.855, 7.54, 12.439], [4.08, 1.828, 14.408], [6.436, 4.902, 15.808], [4.777, 2.859, 19.518]]}, "run_times": ["melt and quench of 2 cells with the learned potential PET-MAD, 64 runs (164 atoms): 2,737 to 4,659 s each on 4 vCPUs (AMD EPYC, Intel Xeon).", "r²SCAN relaxation, 128 runs (164 atoms): 130 to 1,307 s each on 16 vCPUs (AMD EPYC, Intel Xeon).", "HSE06 single point, 4 runs (164 atoms): 473 to 563 s each on 16 vCPUs (AMD EPYC)."]}